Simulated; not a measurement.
{"formula": "Ba4N12Te", "space_group": "R-3", "property": "band gap", "method": {"name": "HSE06, without phonons or spin–orbit coupling, but for the values that name the coupling", "program": "dft", "known_error": "In our tests HSE06 closed several narrow gaps, of up to 0.3 eV, and an optical one of 0.75 eV. A zero can also be false where the real crystal has a lower symmetry."}, "notes": ["The calculation keeps the crystal's symmetry, so it could miss a gap that needs orbitals or charges to order, or atoms to pair."], "values": {"band_gap_eV": 0.0, "band_gap_with_spin_orbit_eV": 0.0}, "structure": {"cell": {"a": 11.637, "c": 8.675}, "sites": [["Ba", "3a", 0, 0, 0], ["Ba", "9e", 0.5, 0, 0], ["N", "18f", 0.0305, 0.2575, 0.912], ["N", "18f", 0.0497, 0.4502, 0.7043], ["Te", "3b", 0, 0, 0.5]], "relaxed_in": "r²SCAN", "starting_structure": "a calculated one from the Alexandria database"}, "ground_state": {"method": "r²SCAN", "program": "dft", "energy_above_hull_meV_per_atom": 82, "band_gap_eV": 0.0, "band_gap_with_spin_orbit_eV": 0.0, "magnetic_order": "none"}, "notes_on_the_results": {"notes": ["When HSE06 is made self-consistent with spin–orbit coupling, there is still no gap."]}, "run_times": {"this_property": ["HSE06 single point with band energies (17 atoms, 54 k-points, bands at 8 k-points): 43 s on 16 vCPUs (AMD EPYC).", "r²SCAN+SOC single point with band energies (17 atoms, 100 k-points, with a search for the band edges over many further k-points): 97 s on 16 vCPUs (AMD EPYC).", "HSE06+SOC single point with band energies (17 atoms, 54 k-points, bands at 3 k-points): 2.9 min on 32 vCPUs (AMD EPYC).", "Together these used 2.2 vCPU-hours."]}}